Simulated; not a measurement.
{"material": "amorphous Ti₀.₈La₀.₂O₁.₉ on GaN", "family": "amorphous insulators on GaN and silicon carbide", "design": {"channel": "GaN", "host": "Ti", "guest": "La", "share": 0.2, "nitrogen": 0}, "what": "one periodic stack of amorphous Ti₀.₈La₀.₂O₁.₉ and GaN(0001), with two interfaces", "formula": "Ga120La8Ti32H18N120O85", "method": "Quenched from the melt with the learned potential PET-MAD, and partly relaxed in r²SCAN with the channel's inner planes held. The barriers use this stack's line-up, HSE06 edges for the channel, and dielectric-dependent PBE0 edges for the vibrating glass. The channel is two mirrored halves, whose backs are capped with hydrogen and face each other across a gap.", "check_against_measurements": {"summary": "Barriers for holes were compared with 18 photoemission values from three groups, mostly of simple oxides on GaN. A change of insulator within one group's values was 0.63 eV off, against 1.03 eV for predicting no change, but among the metal oxides alone it was hardly better than predicting no change. Barriers for electrons failed the same check (1.6 eV off, no better than no change), and oxynitrides, the interface's own dipole and the other properties are unchecked.", "properties": {"barrier for holes": {"bar": "missed, with an error in a change of 0.63 eV, where 0.5 was allowed and predicting no change gives 1.03", "least_change_taken_as_resolved": "0.65 eV"}}, "failed": {"barrier for electrons": "an error in a change of 1.63 eV, against a bar of 0.50 and 1.60 for predicting no change"}}, "known_limit": "Against 12 measured cases on GaN and SiC, ten of this method's conduction edges were within about 0.8 eV, as often high as low. MgO's was about 3 eV too low, and that of an oxide of Al and Ti 1.5 eV too high. So a change in the barrier for electrons between insulators was no better than predicting none.", "caveats": ["By our own rule, a cell is partly crystallised if its cations' strongest Bragg peak is over half a perfect crystal's. Glassy ones have 0.15 to 0.4 of it, and some lie between.", "The hybrid's gaps of these glasses can miss those of real films by about 2 eV either way. Silica's is 9.9 eV against a measured 8.9 (Afanas'ev and Stesmans, 2000), and MgO's barriers on GaN are 2.3 eV for holes and 0.1 for electrons, against a measured 1.2 and 2.8 (Supardan and colleagues, 2019)."], "against_photoemission": "This very pair wasn't compared. In the check's TiO₂ on GaN, the insulator's conduction edge over the channel's valence edge is 0.53 eV above one group's measured value, and the barrier for holes is 0.34 eV above one group's measured value. This design may miss by another amount.", "quench_ps": 14.4, "partly_crystallised": false, "strongest_bragg_peak_of_the_cations": 0.241, "barriers_ev": {"electrons": 0.691, "holes": 0.989}, "r2scan_gap_at_one_k_point_ev": 2.363, "largest_force_left_ev_angstrom": 0.114, "structure_from_learned_potential": {"lattice_angstrom": [[9.567, 5.524, 0.0], [-9.567, 5.524, 0.0], [0.0, 0.0, 46.14]], "sites_fractional": [["Ga", 0.9958, 0.498, 0.6076], ["Ga", 0.1646, 0.8317, 0.6087], ["Ga", 0.0012, 0.996, 0.6073], ["Ga", 0.165, 0.3328, 0.6068], ["Ga", 0.3311, 0.6637, 0.6074], ["Ga", 0.3292, 0.1662, 0.6083], ["Ga", 0.4956, 0.4963, 0.6076], ["Ga", 0.6654, 0.8293, 0.6081], ["Ga", 0.4951, 0.9943, 0.6081], ["Ga", 0.6561, 0.3253, 0.609], ["Ga", 0.8323, 0.6659, 0.6088], ["Ga", 0.833, 0.1661, 0.6091], ["N", 0.1644, 0.6651, 0.5945], ["N", 0.3302, 0.9992, 0.5949], ["N", 0.164, 0.1666, 0.5939], ["N", 0.3312, 0.4993, 0.5936], ["N", 0.4989, 0.8297, 0.5941], ["N", 0.4953, 0.3311, 0.5934], ["N", 0.6643, 0.662, 0.5945], ["N", 0.8332, 0.9988, 0.5954], ["N", 0.6638, 0.1614, 0.5952], ["N", 0.8259, 0.4943, 0.5955], ["N", 0.9993, 0.8284, 0.5931], ["N", 0.9974, 0.3316, 0.5938], ["Ga", 0.1663, 0.6667, 0.552], ["Ga", 0.3327, 1.0, 0.5522], ["Ga", 0.1666, 0.1668, 0.5517], ["Ga", 0.3333, 0.5, 0.5515], ["Ga", 0.5001, 0.8329, 0.5518], ["Ga", 0.4996, 0.3331, 0.5517], ["Ga", 0.6666, 0.6659, 0.5521], ["Ga", 0.8335, 0.0002, 0.5524], ["Ga", 0.6666, 0.1662, 0.5524], ["Ga", 0.8319, 0.4992, 0.5525], ["Ga", 0.0001, 0.8323, 0.5515], ["Ga", 0.9995, 0.3329, 0.5517], ["N", 0.0, 0.5, 0.5379], ["N", 0.1667, 0.8333, 0.5379], ["N", 0.0, 0.0, 0.5379], ["N", 0.1667, 0.3333, 0.5379], ["N", 0.3333, 0.6667, 0.5379], ["N", 0.3333, 0.1667, 0.5379], ["N", 0.5, 0.5, 0.5379], ["N", 0.6667, 0.8333, 0.5379], ["N", 0.5, 0.0, 0.5379], ["N", 0.6667, 0.3333, 0.5379], ["N", 0.8333, 0.6667, 0.5379], ["N", 0.8333, 0.1667, 0.5379], ["Ga", 0.0, 0.5, 0.4955], ["Ga", 0.1667, 0.8333, 0.4955], ["Ga", 0.0, 0.0, 0.4955], ["Ga", 0.1667, 0.3333, 0.4955], ["Ga", 0.3333, 0.6667, 0.4955], ["Ga", 0.3333, 0.1667, 0.4955], ["Ga", 0.5, 0.5, 0.4955], ["Ga", 0.6667, 0.8333, 0.4955], ["Ga", 0.5, 0.0, 0.4955], ["Ga", 0.6667, 0.3333, 0.4955], ["Ga", 0.8333, 0.6667, 0.4955], ["Ga", 0.8333, 0.1667, 0.4955], ["N", 0.1667, 0.6667, 0.4816], ["N", 0.3333, 1.0, 0.4816], ["N", 0.1667, 0.1667, 0.4816], ["N", 0.3333, 0.5, 0.4816], ["N", 0.5, 0.8333, 0.4816], ["N", 0.5, 0.3333, 0.4816], ["N", 0.6667, 0.6667, 0.4816], ["N", 0.8333, 1.0, 0.4816], ["N", 0.6667, 0.1667, 0.4816], ["N", 0.8333, 0.5, 0.4816], ["N", 0.0, 0.8333, 0.4816], ["N", 1.0, 0.3333, 0.4816], ["Ga", 0.1667, 0.6667, 0.4392], ["Ga", 0.3333, 1.0, 0.4392], ["Ga", 0.1667, 0.1667, 0.4392], ["Ga", 0.3333, 0.5, 0.4392], ["Ga", 0.5, 0.8333, 0.4392], ["Ga", 0.5, 0.3333, 0.4392], ["Ga", 0.6667, 0.6667, 0.4392], ["Ga", 0.8333, 1.0, 0.4392], ["Ga", 0.6667, 0.1667, 0.4392], ["Ga", 0.8333, 0.5, 0.4392], ["Ga", 0.0, 0.8333, 0.4392], ["Ga", 1.0, 0.3333, 0.4392], ["N", 0.0, 0.5, 0.4254], ["N", 0.1667, 0.8333, 0.4254], ["N", 0.0, 0.0, 0.4254], ["N", 0.1667, 0.3333, 0.4254], ["N", 0.3333, 0.6667, 0.4254], ["N", 0.3333, 0.1667, 0.4254], ["N", 0.5, 0.5, 0.4254], ["N", 0.6667, 0.8333, 0.4254], ["N", 0.5, 0.0, 0.4254], ["N", 0.6667, 0.3333, 0.4254], ["N", 0.8333, 0.6667, 0.4254], ["N", 0.8333, 0.1667, 0.4254], ["Ga", 0.0, 0.5, 0.3829], ["Ga", 0.1667, 0.8333, 0.3829], ["Ga", 0.0, 0.0, 0.3829], ["Ga", 0.1667, 0.3333, 0.3829], ["Ga", 0.3333, 0.6667, 0.3829], ["Ga", 0.3333, 0.1667, 0.3829], ["Ga", 0.5, 0.5, 0.3829], ["Ga", 0.6667, 0.8333, 0.3829], ["Ga", 0.5, 0.0, 0.3829], ["Ga", 0.6667, 0.3333, 0.3829], ["Ga", 0.8333, 0.6667, 0.3829], ["Ga", 0.8333, 0.1667, 0.3829], ["N", 0.1667, 0.6667, 0.3691], ["N", 0.3333, 1.0, 0.3691], ["N", 0.1667, 0.1667, 0.3691], ["N", 0.3333, 0.5, 0.3691], ["N", 0.5, 0.8333, 0.3691], ["N", 0.5, 0.3333, 0.3691], ["N", 0.6667, 0.6667, 0.3691], ["N", 0.8333, 1.0, 0.3691], ["N", 0.6667, 0.1667, 0.3691], ["N", 0.8333, 0.5, 0.3691], ["N", 0.0, 0.8333, 0.3691], ["N", 1.0, 0.3333, 0.3691], ["H", 0.3333, 1.0, 0.347], ["H", 0.1667, 0.1667, 0.347], ["H", 0.3333, 0.5, 0.347], ["H", 0.5, 0.8333, 0.347], ["H", 0.6667, 0.6667, 0.347], ["H", 0.6667, 0.1667, 0.347], ["H", 0.8333, 0.5, 0.347], ["H", 0.0, 0.8333, 0.347], ["H", 1.0, 0.3333, 0.347], ["Ga", 0.0043, 0.505, 0.9992], ["Ga", 0.1641, 0.8348, 0.9984], ["Ga", 0.9949, 0.0028, 0.9978], ["Ga", 0.1688, 0.337, 0.003], ["Ga", 0.3306, 0.6671, 0.0027], ["Ga", 0.3298, 0.1714, 0.9989], ["Ga", 0.5015, 0.5048, 0.9994], ["Ga", 0.6647, 0.8371, 0.0011], ["Ga", 0.5009, 0.0027, 0.0011], ["Ga", 0.6659, 0.3376, 0.9987], ["Ga", 0.8312, 0.6664, 0.998], ["Ga", 0.8451, 0.182, 0.0008], ["N", 0.1656, 0.6717, 0.0143], ["N", 0.3317, 0.004, 0.0123], ["N", 0.1624, 0.1651, 0.0138], ["N", 0.3376, 0.5042, 0.015], ["N", 0.4978, 0.8358, 0.0153], ["N", 0.4985, 0.3355, 0.0134], ["N", 0.6676, 0.6703, 0.0133], ["N", 0.8317, 0.0064, 0.0136], ["N", 0.6696, 0.1722, 0.0126], ["N", 0.8352, 0.5018, 0.0127], ["N", 0.9968, 0.8353, 0.0122], ["N", 0.0068, 0.3443, 0.016], ["Ga", 0.1659, 0.6672, 0.0564], ["Ga", 0.3324, 0.0003, 0.0555], ["Ga", 0.1658, 0.1654, 0.0561], ["Ga", 0.3347, 0.5007, 0.0569], ["Ga", 0.5001, 0.8338, 0.057], ["Ga", 0.4998, 0.3334, 0.0558], ["Ga", 0.6671, 0.6668, 0.0559], ["Ga", 0.8338, 0.001, 0.056], ["Ga", 0.6674, 0.1679, 0.0558], ["Ga", 0.8339, 0.5004, 0.0555], ["Ga", 0.9993, 0.8335, 0.0551], ["Ga", 0.0008, 0.3351, 0.0573], ["N", 0.0, 0.5, 0.0702], ["N", 0.1667, 0.8333, 0.0702], ["N", 0.0, 0.0, 0.0702], ["N", 0.1667, 0.3333, 0.0702], ["N", 0.3333, 0.6667, 0.0702], ["N", 0.3333, 0.1667, 0.0702], ["N", 0.5, 0.5, 0.0702], ["N", 0.6667, 0.8333, 0.0702], ["N", 0.5, 0.0, 0.0702], ["N", 0.6667, 0.3333, 0.0702], ["N", 0.8333, 0.6667, 0.0702], ["N", 0.8333, 0.1667, 0.0702], ["Ga", 0.0, 0.5, 0.1126], ["Ga", 0.1667, 0.8333, 0.1126], ["Ga", 0.0, 0.0, 0.1126], ["Ga", 0.1667, 0.3333, 0.1126], ["Ga", 0.3333, 0.6667, 0.1126], ["Ga", 0.3333, 0.1667, 0.1126], ["Ga", 0.5, 0.5, 0.1126], ["Ga", 0.6667, 0.8333, 0.1126], ["Ga", 0.5, 0.0, 0.1126], ["Ga", 0.6667, 0.3333, 0.1126], ["Ga", 0.8333, 0.6667, 0.1126], ["Ga", 0.8333, 0.1667, 0.1126], ["N", 0.1667, 0.6667, 0.1265], ["N", 0.3333, 1.0, 0.1265], ["N", 0.1667, 0.1667, 0.1265], ["N", 0.3333, 0.5, 0.1265], ["N", 0.5, 0.8333, 0.1265], ["N", 0.5, 0.3333, 0.1265], ["N", 0.6667, 0.6667, 0.1265], ["N", 0.8333, 1.0, 0.1265], ["N", 0.6667, 0.1667, 0.1265], ["N", 0.8333, 0.5, 0.1265], ["N", 0.0, 0.8333, 0.1265], ["N", 1.0, 0.3333, 0.1265], ["Ga", 0.1667, 0.6667, 0.1689], ["Ga", 0.3333, 1.0, 0.1689], ["Ga", 0.1667, 0.1667, 0.1689], ["Ga", 0.3333, 0.5, 0.1689], ["Ga", 0.5, 0.8333, 0.1689], ["Ga", 0.5, 0.3333, 0.1689], ["Ga", 0.6667, 0.6667, 0.1689], ["Ga", 0.8333, 1.0, 0.1689], ["Ga", 0.6667, 0.1667, 0.1689], ["Ga", 0.8333, 0.5, 0.1689], ["Ga", 0.0, 0.8333, 0.1689], ["Ga", 1.0, 0.3333, 0.1689], ["N", 0.0, 0.5, 0.1827], ["N", 0.1667, 0.8333, 0.1827], ["N", 0.0, 0.0, 0.1827], ["N", 0.1667, 0.3333, 0.1827], ["N", 0.3333, 0.6667, 0.1827], ["N", 0.3333, 0.1667, 0.1827], ["N", 0.5, 0.5, 0.1827], ["N", 0.6667, 0.8333, 0.1827], ["N", 0.5, 0.0, 0.1827], ["N", 0.6667, 0.3333, 0.1827], ["N", 0.8333, 0.6667, 0.1827], ["N", 0.8333, 0.1667, 0.1827], ["Ga", 0.0, 0.5, 0.2252], ["Ga", 0.1667, 0.8333, 0.2252], ["Ga", 0.0, 0.0, 0.2252], ["Ga", 0.1667, 0.3333, 0.2252], ["Ga", 0.3333, 0.6667, 0.2252], ["Ga", 0.3333, 0.1667, 0.2252], ["Ga", 0.5, 0.5, 0.2252], ["Ga", 0.6667, 0.8333, 0.2252], ["Ga", 0.5, 0.0, 0.2252], ["Ga", 0.6667, 0.3333, 0.2252], ["Ga", 0.8333, 0.6667, 0.2252], ["Ga", 0.8333, 0.1667, 0.2252], ["N", 0.1667, 0.6667, 0.239], ["N", 0.3333, 1.0, 0.239], ["N", 0.1667, 0.1667, 0.239], ["N", 0.3333, 0.5, 0.239], ["N", 0.5, 0.8333, 0.239], ["N", 0.5, 0.3333, 0.239], ["N", 0.6667, 0.6667, 0.239], ["N", 0.8333, 1.0, 0.239], ["N", 0.6667, 0.1667, 0.239], ["N", 0.8333, 0.5, 0.239], ["N", 0.0, 0.8333, 0.239], ["N", 1.0, 0.3333, 0.239], ["H", 0.3333, 1.0, 0.2611], ["H", 0.1667, 0.1667, 0.2611], ["H", 0.3333, 0.5, 0.2611], ["H", 0.5, 0.8333, 0.2611], ["H", 0.6667, 0.6667, 0.2611], ["H", 0.6667, 0.1667, 0.2611], ["H", 0.8333, 0.5, 0.2611], ["H", 0.0, 0.8333, 0.2611], ["H", 1.0, 0.3333, 0.2611], ["O", 0.4147, 0.234, 0.7913], ["O", 0.2077, 0.9948, 0.8993], ["O", 0.1881, 0.7179, 0.7065], ["O", 0.9279, 0.9476, 0.7533], ["Ti", 0.6767, 0.7871, 0.885], ["O", 0.3118, 0.7007, 0.8074], ["Ti", 0.2162, 0.9498, 0.8624], ["Ti", 0.3036, 0.983, 0.717], ["O", 0.5261, 0.0187, 0.7972], ["O", 0.1507, 0.534, 0.9106], ["O", 0.7819, 0.2901, 0.8582], ["O", 0.5946, 0.2812, 0.647], ["O", 0.9622, 0.9941, 0.9586], ["O", 0.0347, 0.8506, 0.8533], ["Ti", 0.0042, 0.8352, 0.6682], ["O", 0.895, 0.8958, 0.6926], ["Ti", 0.3201, 0.4903, 0.6709], ["Ti", 0.7101, 0.8005, 0.6835], ["O", 0.4656, 0.9527, 0.6475], ["O", 0.6609, 0.1481, 0.9118], ["O", 0.0428, 0.9755, 0.6447], ["O", 0.4138, 0.1602, 0.7028], ["O", 0.4074, 0.4611, 0.8252], ["Ti", 0.4697, 0.819, 0.9451], ["Ti", 0.3482, 0.3504, 0.9383], ["O", 0.7058, 0.4728, 0.8195], ["O", 0.2253, 0.3594, 0.9115], ["Ti", 0.1469, 0.6844, 0.9317], ["La", 0.9533, 0.2478, 0.8214], ["Ti", 0.7261, 0.5213, 0.7169], ["O", 0.3597, 0.0094, 0.7554], ["O", 0.2384, 0.8843, 0.811], ["O", 0.0745, 0.5142, 0.7446], ["Ti", 0.0028, 0.3187, 0.7301], ["O", 0.4594, 0.4705, 0.6475], ["O", 0.4999, 0.4976, 0.9585], ["Ti", 0.5481, 0.8337, 0.7327], ["O", 0.7647, 0.4506, 0.9046], ["O", 0.3281, 0.6579, 0.6489], ["La", 0.6413, 0.1485, 0.6863], ["Ti", 0.1648, 0.6677, 0.8289], ["O", 0.905, 0.2359, 0.9626], ["O", 0.423, 0.9275, 0.7008], ["O", 0.0375, 0.1855, 0.714], ["O", 0.9029, 0.2309, 0.7615], ["O", 0.9089, 0.6529, 0.7037], ["O", 0.6504, 0.3509, 0.9589], ["O", 0.3753, 0.3944, 0.6961], ["La", 0.081, 0.9579, 0.7926], ["O", 0.1325, 0.9404, 0.7019], ["O", 0.6367, 0.8421, 0.9617], ["O", 0.644, 0.618, 0.7], ["O", 0.1756, 0.8177, 0.6505], ["Ti", 0.2705, 0.2762, 0.8288], ["O", 0.1927, 0.3566, 0.9635], ["La", 0.9751, 0.8539, 0.9243], ["O", 0.5353, 0.4164, 0.7428], ["Ti", 0.466, 0.5252, 0.7284], ["Ti", 0.503, 0.6507, 0.8333], ["O", 0.3646, 0.606, 0.8691], ["O", 0.8852, 0.3104, 0.7019], ["O", 0.8358, 0.7454, 0.7924], ["Ti", 0.2533, 0.6062, 0.7272], ["O", 0.9923, 0.4832, 0.6477], ["O", 0.4796, 0.3471, 0.9146], ["O", 0.4456, 0.0136, 0.8706], ["Ti", 0.4109, 0.2145, 0.7543], ["O", 0.1335, 0.2016, 0.8028], ["O", 0.1582, 0.4534, 0.696], ["O", 0.84, 0.9387, 0.8923], ["O", 0.9864, 0.6209, 0.8138], ["O", 0.561, 0.8319, 0.9086], ["O", 0.9456, 0.2785, 0.9076], ["O", 0.6602, 0.6715, 0.8523], ["O", 0.1438, 0.8146, 0.9583], ["O", 0.3066, 0.4863, 0.7462], ["O", 0.8321, 0.5316, 0.7527], ["O", 0.7241, 0.6716, 0.9056], ["O", 0.6244, 0.1916, 0.7427], ["Ti", 0.7504, 0.8605, 0.7828], ["O", 0.0261, 0.6858, 0.9075], ["Ti", 0.4609, 0.3057, 0.6697], ["O", 0.6703, 0.9602, 0.7594], ["O", 0.3186, 0.1878, 0.9583], ["Ti", 0.4252, 0.8413, 0.8773], ["La", 0.431, 0.1043, 0.9231], ["O", 0.8448, 0.997, 0.807], ["Ti", 0.2015, 0.4606, 0.8781], ["O", 0.042, 0.5162, 0.9588], ["La", 0.795, 0.0474, 0.9327], ["Ti", 0.8295, 0.5771, 0.7923], ["Ti", 0.7964, 0.3037, 0.8962], ["Ti", 0.023, 0.6556, 0.7329], ["O", 0.8638, 0.6957, 0.648], ["O", 0.6701, 0.8125, 0.6474], ["O", 0.1646, 0.3589, 0.6474], ["O", 0.1571, 0.2988, 0.8551], ["Ti", 0.7014, 0.1432, 0.7695], ["O", 0.5606, 0.836, 0.855], ["O", 0.0879, 0.7932, 0.7571], ["O", 0.3364, 0.8239, 0.9167], ["O", 0.3252, 0.1854, 0.6481], ["O", 0.3706, 0.77, 0.7511], ["O", 0.6594, 0.377, 0.6952], ["Ti", 0.0721, 0.3797, 0.9387], ["La", 0.8375, 0.609, 0.8625], ["Ti", 0.038, 0.0279, 0.723], ["O", 0.8047, 0.6388, 0.9581], ["O", 0.8491, 0.1925, 0.6494], ["Ti", 0.6683, 0.4913, 0.9356], ["O", 0.2951, 0.1297, 0.8435], ["O", 0.2381, 0.7743, 0.8622], ["Ti", 0.3241, 0.8089, 0.6678], ["O", 0.5851, 0.7428, 0.801], ["O", 0.4159, 0.6551, 0.702], ["O", 0.7558, 0.252, 0.8019], ["O", 0.0956, 0.493, 0.8469], ["O", 0.3283, 0.6735, 0.9623], ["La", 0.5628, 0.2075, 0.8299], ["O", 0.2189, 0.125, 0.7453], ["Ti", 0.3623, 0.8774, 0.7859], ["O", 0.4977, 0.9871, 0.9606], ["O", 0.66, 0.9205, 0.7005], ["O", 0.596, 0.7113, 0.7452], ["Ti", 0.9989, 0.3512, 0.6665]]}, "structure_after_r2scan": {"lattice_angstrom": [[9.567, 5.524, 0.0], [-9.567, 5.524, 0.0], [0.0, 0.0, 46.14]], "sites_fractional": [["Ga", 0.9973, 0.4967, 0.6083], ["Ga", 0.1675, 0.83, 0.6078], ["Ga", 0.0033, 0.997, 0.6068], ["Ga", 0.1666, 0.3322, 0.6063], ["Ga", 0.3329, 0.6618, 0.6079], ["Ga", 0.3308, 0.1659, 0.6092], ["Ga", 0.4977, 0.4982, 0.6065], ["Ga", 0.667, 0.8293, 0.6076], ["Ga", 0.4969, 0.9942, 0.6078], ["Ga", 0.6559, 0.3216, 0.6106], ["Ga", 0.8324, 0.6673, 0.61], ["Ga", 0.835, 0.1649, 0.6084], ["N", 0.1658, 0.6627, 0.5945], ["N", 0.332, 0.9993, 0.5948], ["N", 0.1669, 0.1665, 0.5937], ["N", 0.3315, 0.4987, 0.5929], ["N", 0.4993, 0.8285, 0.594], ["N", 0.4975, 0.3308, 0.5942], ["N", 0.6672, 0.663, 0.594], ["N", 0.8354, 0.9982, 0.5947], ["N", 0.6655, 0.1609, 0.595], ["N", 0.8266, 0.4946, 0.597], ["N", 0.0003, 0.8273, 0.5936], ["N", 0.9989, 0.3317, 0.5936], ["Ga", 0.1665, 0.666, 0.552], ["Ga", 0.3331, 0.0004, 0.5522], ["Ga", 0.1673, 0.1669, 0.5517], ["Ga", 0.3331, 0.5002, 0.5512], ["Ga", 0.4999, 0.8326, 0.5519], ["Ga", 0.4999, 0.3328, 0.5522], ["Ga", 0.6673, 0.6662, 0.5519], ["Ga", 0.8338, 0.0002, 0.5521], ["Ga", 0.6667, 0.1663, 0.5524], ["Ga", 0.8317, 0.4993, 0.5532], ["Ga", 0.9998, 0.8319, 0.5518], ["Ga", 0.9998, 0.3332, 0.5517], ["N", 0.0, 0.5, 0.5379], ["N", 0.1667, 0.8333, 0.5379], ["N", 0.0, 0.0, 0.5379], ["N", 0.1667, 0.3333, 0.5379], ["N", 0.3333, 0.6667, 0.5379], ["N", 0.3333, 0.1667, 0.5379], ["N", 0.5, 0.5, 0.5379], ["N", 0.6667, 0.8333, 0.5379], ["N", 0.5, 0.0, 0.5379], ["N", 0.6667, 0.3333, 0.5379], ["N", 0.8333, 0.6667, 0.5379], ["N", 0.8333, 0.1667, 0.5379], ["Ga", 0.0, 0.5, 0.4955], ["Ga", 0.1667, 0.8333, 0.4955], ["Ga", 0.0, 0.0, 0.4955], ["Ga", 0.1667, 0.3333, 0.4955], ["Ga", 0.3333, 0.6667, 0.4955], ["Ga", 0.3333, 0.1667, 0.4955], ["Ga", 0.5, 0.5, 0.4955], ["Ga", 0.6667, 0.8333, 0.4955], ["Ga", 0.5, 0.0, 0.4955], ["Ga", 0.6667, 0.3333, 0.4955], ["Ga", 0.8333, 0.6667, 0.4955], ["Ga", 0.8333, 0.1667, 0.4955], ["N", 0.1667, 0.6667, 0.4816], ["N", 0.3333, 1.0, 0.4816], ["N", 0.1667, 0.1667, 0.4816], ["N", 0.3333, 0.5, 0.4816], ["N", 0.5, 0.8333, 0.4816], ["N", 0.5, 0.3333, 0.4816], ["N", 0.6667, 0.6667, 0.4816], ["N", 0.8333, 1.0, 0.4816], ["N", 0.6667, 0.1667, 0.4816], ["N", 0.8333, 0.5, 0.4816], ["N", 0.0, 0.8333, 0.4816], ["N", 1.0, 0.3333, 0.4816], ["Ga", 0.1667, 0.6667, 0.4392], ["Ga", 0.3333, 1.0, 0.4392], ["Ga", 0.1667, 0.1667, 0.4392], ["Ga", 0.3333, 0.5, 0.4392], ["Ga", 0.5, 0.8333, 0.4392], ["Ga", 0.5, 0.3333, 0.4392], ["Ga", 0.6667, 0.6667, 0.4392], ["Ga", 0.8333, 1.0, 0.4392], ["Ga", 0.6667, 0.1667, 0.4392], ["Ga", 0.8333, 0.5, 0.4392], ["Ga", 0.0, 0.8333, 0.4392], ["Ga", 1.0, 0.3333, 0.4392], ["N", 0.0, 0.5, 0.4254], ["N", 0.1667, 0.8333, 0.4254], ["N", 0.0, 0.0, 0.4254], ["N", 0.1667, 0.3333, 0.4254], ["N", 0.3333, 0.6667, 0.4254], ["N", 0.3333, 0.1667, 0.4254], ["N", 0.5, 0.5, 0.4254], ["N", 0.6667, 0.8333, 0.4254], ["N", 0.5, 0.0, 0.4254], ["N", 0.6667, 0.3333, 0.4254], ["N", 0.8333, 0.6667, 0.4254], ["N", 0.8333, 0.1667, 0.4254], ["Ga", 0.0, 0.5, 0.3829], ["Ga", 0.1667, 0.8333, 0.3829], ["Ga", 0.0, 0.0, 0.3829], ["Ga", 0.1667, 0.3333, 0.3829], ["Ga", 0.3333, 0.6667, 0.3829], ["Ga", 0.3333, 0.1667, 0.3829], ["Ga", 0.5, 0.5, 0.3829], ["Ga", 0.6667, 0.8333, 0.3829], ["Ga", 0.5, 0.0, 0.3829], ["Ga", 0.6667, 0.3333, 0.3829], ["Ga", 0.8333, 0.6667, 0.3829], ["Ga", 0.8333, 0.1667, 0.3829], ["N", 0.1667, 0.6667, 0.3691], ["N", 0.3333, 1.0, 0.3691], ["N", 0.1667, 0.1667, 0.3691], ["N", 0.3333, 0.5, 0.3691], ["N", 0.5, 0.8333, 0.3691], ["N", 0.5, 0.3333, 0.3691], ["N", 0.6667, 0.6667, 0.3691], ["N", 0.8333, 1.0, 0.3691], ["N", 0.6667, 0.1667, 0.3691], ["N", 0.8333, 0.5, 0.3691], ["N", 0.0, 0.8333, 0.3691], ["N", 1.0, 0.3333, 0.3691], ["H", 0.3333, 1.0, 0.347], ["H", 0.1667, 0.1667, 0.347], ["H", 0.3333, 0.5, 0.347], ["H", 0.5, 0.8333, 0.347], ["H", 0.6667, 0.6667, 0.347], ["H", 0.6667, 0.1667, 0.347], ["H", 0.8333, 0.5, 0.347], ["H", 0.0, 0.8333, 0.347], ["H", 1.0, 0.3333, 0.347], ["Ga", 0.0058, 0.5042, 0.999], ["Ga", 0.1652, 0.8333, 0.9983], ["Ga", 0.9963, 0.0017, 0.9975], ["Ga", 0.1701, 0.3369, 0.0032], ["Ga", 0.3327, 0.6673, 0.0027], ["Ga", 0.3313, 0.1705, 0.9995], ["Ga", 0.5017, 0.5037, 0.9998], ["Ga", 0.6671, 0.8379, 0.001], ["Ga", 0.502, 0.0024, 0.0013], ["Ga", 0.6665, 0.3365, 0.9991], ["Ga", 0.8323, 0.6658, 0.9988], ["Ga", 0.8459, 0.1797, 0.0001], ["N", 0.1671, 0.6705, 0.0143], ["N", 0.3325, 0.0028, 0.0126], ["N", 0.1635, 0.1648, 0.0138], ["N", 0.3386, 0.5042, 0.0152], ["N", 0.4997, 0.8358, 0.0153], ["N", 0.4994, 0.3353, 0.0139], ["N", 0.6681, 0.67, 0.0134], ["N", 0.8342, 0.0062, 0.0137], ["N", 0.6715, 0.1714, 0.0127], ["N", 0.8367, 0.5009, 0.0129], ["N", 0.9988, 0.8349, 0.0124], ["N", 0.007, 0.3429, 0.0156], ["Ga", 0.166, 0.6671, 0.0563], ["Ga", 0.3325, 0.0001, 0.0556], ["Ga", 0.1657, 0.1653, 0.0561], ["Ga", 0.3348, 0.5008, 0.057], ["Ga", 0.5002, 0.8337, 0.0569], ["Ga", 0.4998, 0.3335, 0.056], ["Ga", 0.6669, 0.6669, 0.0559], ["Ga", 0.8341, 0.0011, 0.0559], ["Ga", 0.6679, 0.1678, 0.0557], ["Ga", 0.8342, 0.5002, 0.0555], ["Ga", 0.9997, 0.8337, 0.0552], ["Ga", 0.0006, 0.335, 0.057], ["N", 0.0, 0.5, 0.0702], ["N", 0.1667, 0.8333, 0.0702], ["N", 0.0, 0.0, 0.0702], ["N", 0.1667, 0.3333, 0.0702], ["N", 0.3333, 0.6667, 0.0702], ["N", 0.3333, 0.1667, 0.0702], ["N", 0.5, 0.5, 0.0702], ["N", 0.6667, 0.8333, 0.0702], ["N", 0.5, 0.0, 0.0702], ["N", 0.6667, 0.3333, 0.0702], ["N", 0.8333, 0.6667, 0.0702], ["N", 0.8333, 0.1667, 0.0702], ["Ga", 0.0, 0.5, 0.1126], ["Ga", 0.1667, 0.8333, 0.1126], ["Ga", 0.0, 0.0, 0.1126], ["Ga", 0.1667, 0.3333, 0.1126], ["Ga", 0.3333, 0.6667, 0.1126], ["Ga", 0.3333, 0.1667, 0.1126], ["Ga", 0.5, 0.5, 0.1126], ["Ga", 0.6667, 0.8333, 0.1126], ["Ga", 0.5, 0.0, 0.1126], ["Ga", 0.6667, 0.3333, 0.1126], ["Ga", 0.8333, 0.6667, 0.1126], ["Ga", 0.8333, 0.1667, 0.1126], ["N", 0.1667, 0.6667, 0.1265], ["N", 0.3333, 1.0, 0.1265], ["N", 0.1667, 0.1667, 0.1265], ["N", 0.3333, 0.5, 0.1265], ["N", 0.5, 0.8333, 0.1265], ["N", 0.5, 0.3333, 0.1265], ["N", 0.6667, 0.6667, 0.1265], ["N", 0.8333, 1.0, 0.1265], ["N", 0.6667, 0.1667, 0.1265], ["N", 0.8333, 0.5, 0.1265], ["N", 0.0, 0.8333, 0.1265], ["N", 1.0, 0.3333, 0.1265], ["Ga", 0.1667, 0.6667, 0.1689], ["Ga", 0.3333, 1.0, 0.1689], ["Ga", 0.1667, 0.1667, 0.1689], ["Ga", 0.3333, 0.5, 0.1689], ["Ga", 0.5, 0.8333, 0.1689], ["Ga", 0.5, 0.3333, 0.1689], ["Ga", 0.6667, 0.6667, 0.1689], ["Ga", 0.8333, 1.0, 0.1689], ["Ga", 0.6667, 0.1667, 0.1689], ["Ga", 0.8333, 0.5, 0.1689], ["Ga", 0.0, 0.8333, 0.1689], ["Ga", 1.0, 0.3333, 0.1689], ["N", 0.0, 0.5, 0.1827], ["N", 0.1667, 0.8333, 0.1827], ["N", 0.0, 0.0, 0.1827], ["N", 0.1667, 0.3333, 0.1827], ["N", 0.3333, 0.6667, 0.1827], ["N", 0.3333, 0.1667, 0.1827], ["N", 0.5, 0.5, 0.1827], ["N", 0.6667, 0.8333, 0.1827], ["N", 0.5, 0.0, 0.1827], ["N", 0.6667, 0.3333, 0.1827], ["N", 0.8333, 0.6667, 0.1827], ["N", 0.8333, 0.1667, 0.1827], ["Ga", 0.0, 0.5, 0.2252], ["Ga", 0.1667, 0.8333, 0.2252], ["Ga", 0.0, 0.0, 0.2252], ["Ga", 0.1667, 0.3333, 0.2252], ["Ga", 0.3333, 0.6667, 0.2252], ["Ga", 0.3333, 0.1667, 0.2252], ["Ga", 0.5, 0.5, 0.2252], ["Ga", 0.6667, 0.8333, 0.2252], ["Ga", 0.5, 0.0, 0.2252], ["Ga", 0.6667, 0.3333, 0.2252], ["Ga", 0.8333, 0.6667, 0.2252], ["Ga", 0.8333, 0.1667, 0.2252], ["N", 0.1667, 0.6667, 0.239], ["N", 0.3333, 1.0, 0.239], ["N", 0.1667, 0.1667, 0.239], ["N", 0.3333, 0.5, 0.239], ["N", 0.5, 0.8333, 0.239], ["N", 0.5, 0.3333, 0.239], ["N", 0.6667, 0.6667, 0.239], ["N", 0.8333, 1.0, 0.239], ["N", 0.6667, 0.1667, 0.239], ["N", 0.8333, 0.5, 0.239], ["N", 0.0, 0.8333, 0.239], ["N", 1.0, 0.3333, 0.239], ["H", 0.3333, 1.0, 0.2611], ["H", 0.1667, 0.1667, 0.2611], ["H", 0.3333, 0.5, 0.2611], ["H", 0.5, 0.8333, 0.2611], ["H", 0.6667, 0.6667, 0.2611], ["H", 0.6667, 0.1667, 0.2611], ["H", 0.8333, 0.5, 0.2611], ["H", 0.0, 0.8333, 0.2611], ["H", 1.0, 0.3333, 0.2611], ["O", 0.4381, 0.2103, 0.789], ["O", 0.2108, 0.9868, 0.899], ["O", 0.201, 0.7111, 0.7067], ["O", 0.9498, 0.9399, 0.7544], ["Ti", 0.6751, 0.7691, 0.8853], ["O", 0.3416, 0.6757, 0.8112], ["Ti", 0.2249, 0.9367, 0.8631], ["Ti", 0.2844, 0.9163, 0.7223], ["O", 0.5489, 0.9999, 0.7998], ["O", 0.1689, 0.5307, 0.9121], ["O", 0.7769, 0.3299, 0.861], ["O", 0.5949, 0.2586, 0.6479], ["O", 0.9654, 0.9875, 0.9583], ["O", 0.0494, 0.8283, 0.8515], ["Ti", 0.0259, 0.8484, 0.6664], ["O", 0.9136, 0.8826, 0.6941], ["Ti", 0.3329, 0.4806, 0.67], ["Ti", 0.7346, 0.7731, 0.6786], ["O", 0.4696, 0.9504, 0.6471], ["O", 0.6657, 0.1497, 0.9118], ["O", 0.0514, 0.9871, 0.6444], ["O", 0.4287, 0.1307, 0.7031], ["O", 0.4281, 0.4498, 0.8241], ["Ti", 0.4767, 0.8217, 0.9451], ["Ti", 0.3488, 0.3433, 0.939], ["O", 0.7221, 0.4682, 0.8172], ["O", 0.2175, 0.3351, 0.9121], ["Ti", 0.1569, 0.6791, 0.932], ["La", 0.9902, 0.2493, 0.8174], ["Ti", 0.7362, 0.4993, 0.7154], ["O", 0.3842, 0.9757, 0.7566], ["O", 0.2536, 0.8463, 0.8071], ["O", 0.0802, 0.4964, 0.7437], ["Ti", 0.0137, 0.2988, 0.7291], ["O", 0.4659, 0.4982, 0.6455], ["O", 0.4998, 0.4942, 0.959], ["Ti", 0.5645, 0.8045, 0.7314], ["O", 0.7768, 0.4588, 0.9091], ["O", 0.3277, 0.6554, 0.6494], ["La", 0.6479, 0.118, 0.6841], ["Ti", 0.1835, 0.6543, 0.829], ["O", 0.9089, 0.2284, 0.9619], ["O", 0.4332, 0.9022, 0.7012], ["O", 0.067, 0.1748, 0.7166], ["O", 0.9124, 0.2161, 0.7615], ["O", 0.9184, 0.6205, 0.701], ["O", 0.6478, 0.3444, 0.9597], ["O", 0.385, 0.3738, 0.6942], ["La", 0.1254, 0.9574, 0.7909], ["O", 0.1553, 0.9342, 0.6986], ["O", 0.6453, 0.8507, 0.9617], ["O", 0.6537, 0.5937, 0.6978], ["O", 0.1751, 0.8122, 0.649], ["Ti", 0.2893, 0.2674, 0.8286], ["O", 0.1987, 0.3576, 0.9639], ["La", 0.9751, 0.8389, 0.9254], ["O", 0.5451, 0.3897, 0.7406], ["Ti", 0.4736, 0.4979, 0.7276], ["Ti", 0.5109, 0.6415, 0.8312], ["O", 0.3818, 0.5782, 0.8716], ["O", 0.8902, 0.2759, 0.7016], ["O", 0.8724, 0.7495, 0.7943], ["Ti", 0.2635, 0.58, 0.728], ["O", 0.9976, 0.4777, 0.6483], ["O", 0.481, 0.3426, 0.9152], ["O", 0.4568, 0.0134, 0.8706], ["Ti", 0.451, 0.187, 0.7524], ["O", 0.1626, 0.1986, 0.8004], ["O", 0.1591, 0.4374, 0.6962], ["O", 0.8426, 0.9183, 0.892], ["O", 0.0081, 0.5973, 0.8105], ["O", 0.5716, 0.8369, 0.9084], ["O", 0.9494, 0.2809, 0.9064], ["O", 0.6682, 0.6618, 0.8525], ["O", 0.1463, 0.8084, 0.9584], ["O", 0.3106, 0.459, 0.7459], ["O", 0.8458, 0.529, 0.752], ["O", 0.7124, 0.6549, 0.9077], ["O", 0.6297, 0.184, 0.7499], ["Ti", 0.7828, 0.8593, 0.7833], ["O", 0.0378, 0.68, 0.9072], ["Ti", 0.4599, 0.2612, 0.6752], ["O", 0.6808, 0.9394, 0.7584], ["O", 0.3208, 0.1829, 0.959], ["Ti", 0.4388, 0.8436, 0.8779], ["La", 0.4341, 0.1022, 0.924], ["O", 0.8626, 0.0, 0.8067], ["Ti", 0.2137, 0.4474, 0.8793], ["O", 0.0459, 0.5116, 0.9588], ["La", 0.8043, 0.0442, 0.9299], ["Ti", 0.852, 0.575, 0.7919], ["Ti", 0.8003, 0.312, 0.8986], ["Ti", 0.0286, 0.6329, 0.7308], ["O", 0.8546, 0.7096, 0.6498], ["O", 0.6777, 0.8173, 0.6465], ["O", 0.1687, 0.3519, 0.6467], ["O", 0.1737, 0.2871, 0.8537], ["Ti", 0.7156, 0.1203, 0.7725], ["O", 0.5591, 0.8189, 0.8546], ["O", 0.114, 0.7966, 0.7495], ["O", 0.344, 0.823, 0.9166], ["O", 0.3294, 0.181, 0.6489], ["O", 0.3823, 0.7391, 0.7515], ["O", 0.6754, 0.3474, 0.6963], ["Ti", 0.0755, 0.374, 0.9389], ["La", 0.8374, 0.592, 0.8622], ["Ti", 0.0616, 0.0128, 0.7236], ["O", 0.8063, 0.6377, 0.9593], ["O", 0.8541, 0.1853, 0.6484], ["Ti", 0.6674, 0.4901, 0.9372], ["O", 0.2991, 0.1062, 0.8401], ["O", 0.2556, 0.7667, 0.8618], ["Ti", 0.3282, 0.8055, 0.6673], ["O", 0.6132, 0.7357, 0.8008], ["O", 0.4205, 0.6257, 0.7023], ["O", 0.7761, 0.2271, 0.8054], ["O", 0.1124, 0.4837, 0.8481], ["O", 0.3359, 0.6755, 0.9624], ["La", 0.5795, 0.2014, 0.8291], ["O", 0.2385, 0.0815, 0.7446], ["Ti", 0.3947, 0.8497, 0.7867], ["O", 0.4954, 0.9854, 0.961], ["O", 0.6746, 0.8808, 0.7], ["O", 0.6018, 0.6769, 0.745], ["Ti", 0.0066, 0.3432, 0.6659]]}, "definitions": "The barrier for holes is the channel's valence edge less the insulator's, and that for electrons is the insulator's conduction edge less the channel's. By our own rule, the glass's valence edge passes over one filled level for every 20 anions, which in oxides usually puts it 0.2 to 0.7 eV under the highest, and with nitrogen can put it further. Its conduction edge passes over up to as many empty levels that are spread over fewer than ten atoms.", "run_times": ["r²SCAN and HSE06 on the channel's crystal (4 atoms): 11 s on 16 vCPUs (Intel Xeon).", "melt, quench and vibrations of the glass with PET-MAD, 6 runs (116 atoms): 938 to 2,749 s each on 4 vCPUs (AMD EPYC, Intel Xeon).", "r²SCAN relaxation of the glass in the DFT code, 6 runs (116 atoms): 180 to 1,814 s each on 16 vCPUs (AMD EPYC, Intel Xeon).", "levels of the glass in the DFT code, once with HSE06 and twice with dielectric-dependent PBE0, 6 runs (116 atoms): 400 to 1,444 s each on 16 vCPUs (AMD EPYC, Intel Xeon).", "melt and quench of the insulator on the channel with PET-MAD, 10 runs (293 atoms): 932 to 1,775 s each on 16 vCPUs (AMD EPYC).", "r²SCAN relaxation of the stack in the DFT code, 10 runs (383 atoms): 616 to 1,020 s each on 16 vCPUs (AMD EPYC, Intel Xeon)."]}